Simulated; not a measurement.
{"formula": "C18H26N6O10", "space_group": "P-1", "property": "Bader charges", "method": {"name": "r²SCAN+rVV10, with Bader's analysis of the density", "program": "our DFT code", "known_error": "In our tests on over 100 crystals, our DFT code's and VASP's mean charges of an element differed by 0.01 e in the median, and by about 0.3 e at most, in perchlorates, where our DFT code's match a calculation with all the electrons."}, "notes": ["Sites are numbered by element in the order of the structure's list, and are given only where an element's atoms differ by 0.05 e or more.", "A Bader charge is not an oxidation state: in a salt it's usually smaller, and in an alloy it also counts how the atoms share the space.", "Our own script averages the atoms' charges, and gives any maximum of the density on a bond between two like atoms of a non-metal or metalloid to those atoms.", "The remaining notes are on the crystal's structure and ground state.", "In a crystal of molecules, the gap in r²SCAN+rVV10 was typically 35 to 45% narrower than by G₀W₀ in our tests."], "structure": {"cell": {"a": 6.989, "b": 6.97, "c": 10.394, "alpha": 97.76, "beta": 93.05, "gamma": 97.36}, "sites": [["C", "2i", 0.0432, 0.3955, 0.1045], ["C", "2i", 0.1209, 0.9526, 0.2752], ["C", "2i", 0.1488, 0.5296, 0.912], ["C", "2i", 0.2551, 0.6325, 0.5313], ["C", "2i", 0.2789, 0.086, 0.3553], ["C", "2i", 0.3108, 0.2665, 0.9958], ["C", "2i", 0.3988, 0.1943, 0.8719], ["C", "2i", 0.4519, 0.7359, 0.5553], ["C", "2i", 0.4577, 0.1713, 0.3252], ["H", "2i", 0.0228, 0.2611, 0.1478], ["H", "2i", 0.0248, 0.2396, 0.917], ["H", "2i", 0.0698, 0.4833, 0.403], ["H", "2i", 0.1499, 0.5022, 0.1659], ["H", "2i", 0.157, 0.1028, 0.5422], ["H", "2i", 0.2044, 0.4942, 0.8174], ["H", "2i", 0.2539, 0.6376, 0.9738], ["H", "2i", 0.2728, 0.1433, 0.0487], ["H", "2i", 0.2886, 0.1024, 0.8036], ["H", "2i", 0.4097, 0.3788, 0.0586], ["H", "2i", 0.4792, 0.3134, 0.7187], ["H", "2i", 0.5068, 0.1029, 0.9002], ["H", "2i", 0.484, 0.8334, 0.7684], ["O", "2i", 0.0151, 0.1257, 0.668], ["O", "2i", 0.1379, 0.9251, 0.1535], ["O", "2i", 0.1434, 0.63, 0.6196], ["O", "2i", 0.2091, 0.5478, 0.4115], ["O", "2i", 0.4907, 0.3506, 0.8138], ["N", "2i", 0.1263, 0.3502, 0.9762], ["N", "2i", 0.2716, 0.1332, 0.4857], ["N", "2i", 0.4316, 0.241, 0.542]], "relaxed_in": "r²SCAN+rVV10", "starting_structure": "a measured one from the Crystallography Open Database"}, "values": {"mean_charges_e": {"C": 0.63, "H": 0.24, "O": -1.24, "N": -0.87}, "charges_of_unlike_sites_e": {"C1": 0.26, "C2": 1.79, "C3": 0.28, "C4": 1.68, "C5": 0.43, "C6": 0.22, "C7": 0.53, "C8": 0.51, "C9": 0.01, "H1": 0.09, "H2": 0.53, "H3": 0.66, "H4": 0.1, "H5": 0.56, "H6": 0.13, "H7": 0.06, "H8": 0.1, "H9": 0.06, "H10": 0.1, "H11": 0.63, "H12": 0.01, "H13": 0.1, "O1": -1.28, "O2": -1.27, "O3": -1.25, "O4": -1.22, "O5": -1.2, "N1": -1.1, "N2": -0.83, "N3": -0.68}, "mean_basin_volumes_Å3": {"C": 7.7, "H": 4.5, "O": 16.8, "N": 11.3}}, "ground_state": {"method": "r²SCAN+rVV10", "program": "our DFT code", "energy_above_hull_meV_per_atom": 198, "magnetic_order": "none"}, "run_times": {"this_property": ["Our DFT code, r²SCAN+rVV10 single point with Bader charges (60 atoms, 90 k-points): 34 s on 16 vCPUs (Intel Xeon)."]}}